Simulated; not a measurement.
{"step": "AlH(CH3)2* → AlH(CH3)* + CH3*", "covered_by": "Ti*, 25 in the cell, or 17.9 a nm²", "face": "Al₃Ti(110)", "about": "Part of a network of reactions for the thermal atomic layer deposition of Al3Ti on itself. The slab was cut from the crystal at rev-vdW-DF2's lattice (a = 3.833, c = 8.610 Å), and is 8.1 Å thick, with its lowest 57% of atoms held and Al outermost. In rev-vdW-DF2 it had the lowest surface energy of 23 endings of 9 low-index faces that aren't polar, each in its smallest cell, at chemical potentials midway between those of the film's equilibria with its two neighbouring solids. In rev-vdW-DF2's tests of this slab with Cl, CO and an adatom, a finer k-mesh than the energies' moved an energy of adsorption by up to 0.03 eV (1.9%), a wider cell (where the site was the same) by 0.007 eV (0.5%), and more held layers by 0.07 eV (4.5%), where the percentages are of those energies' mean size.", "method": "Plane-wave PAW DFT in our DFT code. rev-vdW-DF2 made the structures and vibrations, from starts that learned potentials proposed, and r²SCAN+rVV10, optB88-vdW and RPBE are single points on those structures. optB88-vdW is close kin to rev-vdW-DF2, so their agreement shows little. RPBE has no dispersion, so it binds large fragments too weakly, to the slab and to each other. A star marks what is adsorbed. Energies are electronic, with no zero-point energy unless they say so. PET-MAD ran with D3 dispersion. The slab is Al66Ti18, with its lowest 48 atoms held, in a cell of 1.40 nm² by 27.5 Å, with a dipole correction. Its k-mesh is 2×2 shifted for structures and 3×3 shifted for energies, which are extrapolated from a Gaussian smearing of 0.2 eV. Each energy had a search for lower electronic states. rev-vdW-DF2's also tested for a magnet, and the other methods have spin only where it found one. But r²SCAN+rVV10, which favours magnets, was tried with spin on this layer in any case. In a bond or a structure the slab's atoms are marked (s) and the layer's (l), and z is from the slab's highest atom under the layer alone. Atoms count as bonded within 1.22 times the sum of their covalent radii plus 0.1 Å, and hollows of different stacking aren't told apart. Wavenumbers are with the slab held still, so by the reduced mass the stretch of a bond to one of its atoms is too low, by up to about half where that atom is much the lighter. The layer is held still too, so the stretch of a heavy atom's bond to one of its light atoms can be several times too low. The layer serves as the surface. Its atoms stay near their places in the lowest arrangement found in which all touch the slab, and none of the slab's moves by over about 1.8 Å. Each energy is taken against that layer alone. Whatever the equation names is added to the whole layer. Whether such a layer would form, or last at a process's temperature, isn't tested here. Each reactant and product is at its lowest found, in a cell of its own with the whole layer.", "the_layer_alone_in_rev-vdW-DF2": {"copies_by_their_bonds": {"Ti to 1 Al": 11, "Ti to 4 Al and 1 Ti": 6, "Ti to 5 Al": 6, "Ti to 2 Al": 2}, "contacts_of_bonding_length_between_copies": {"Ti–Ti": 77}, "it_rebuilds_the_face": "It moves atoms of the slab by up to about 1.1 Å."}, "search": "The learned potential PET-MAD began 18 scans and 40 guesses with the bonds half made, and refined the lowest. DFT tried 2 of its lowest paths, and a lower one may exist. Moves between sites are taken to be faster than the step.", "known_errors": ["Against 15 barriers of small molecules on Ru, Rh, Ir and NiAl, derived from measurements (three are those of functionals that match molecular beams, one of them RPBE), the mean absolute error was 0.41 eV (46% of the mean size) in rev-vdW-DF2, 0.50 (55%) in r²SCAN+rVV10, 0.35 (39%) in optB88-vdW and 0.16 (18%) in RPBE. On average rev-vdW-DF2 put the 7 from the gas 0.56 eV (77%) too low, the 5 splittings on the surface 0.29 eV (31%) too low and the 3 recombinations 0.28 eV (22%) too high. In rev-vdW-DF2, 29 differences between them of over 0.2 eV (0.87 on average) were 58% off, and 86% had the right sign. So rev-vdW-DF2 missed our pass mark (0.2 eV and 25%, with differences under 50% off and 85% right in sign). RPBE met it. Trends between faces are barely tested. No measured case had a halogen, a precursor or a large ligand, or was on Mo or a silicide.", "In all 26 whole reactions that were checked against tabulated enthalpies (of metal halides, carbonyls and RuO₄), all four methods put the way from the gaseous precursor to the film too far uphill, by a mean 1.6 to 1.9 eV a molecule (47% to 57% of the mean size). Their spread doesn't show this error, and how it's shared among the steps is unknown.", "That check is of clean faces. Among spectators only two values were checked, water's binding among O on Ru and CO's barrier to burning among O on Rh (with 0.44 of a layer, against the measured 0.5), and the mean absolute error was 0.18 eV (20% of the mean size) in rev-vdW-DF2, 0.33 (37%) in r²SCAN+rVV10, 0.18 (21%) in optB88-vdW and 0.27 (30%) in RPBE. These are too few for a pass.", "A lower arrangement may exist. A fragment that is no step's reactant has seldom had such a start.", "Of 161 random states and tops on covered faces, a search twice as long from another seed found one lower by over 0.1 eV for 29 (18%), by 1.12 eV at most, and only a higher one for 25. It found one for 1 of the 2 that had none.", "In 14 random cases with no spin in the narrower cells, VASP's r²SCAN+rVV10 gave the saddles' heights over their two ends within 0.008 eV of this program's on average (1.0% of their mean size), and 0.04 eV at worst."], "outcome": "On the lowest proposed path DFT found no saddle, and its start relaxed straight to the products. The top is no stationary point: DFT relaxed it with its reacting coordinates held where PET-MAD's path was highest, and with springs on any other bond within the adsorbate that was about to part.", "top_above_the_free_molecule_eV": {"covered": {"r²SCAN+rVV10": -4.23, "optB88-vdW": -3.7, "RPBE": -2.78, "signs": "agree"}, "clean": {"rev-vdW-DF2": -1.48, "r²SCAN+rVV10": -1.71, "optB88-vdW": -1.43, "RPBE": -0.81}}, "top_above_the_products_eV": {"covered": {"r²SCAN+rVV10": 0.91, "optB88-vdW": 0.84, "RPBE": 0.91}, "clean": {"rev-vdW-DF2": -0.04, "r²SCAN+rVV10": -0.12, "optB88-vdW": -0.02, "RPBE": 0.09}}, "rates": {"about": "By transition-state theory, at kT/h over the highest in free energy of the top and the two sides, with no tunnelling, diffusion or count of equivalent paths. Where two fragments meet, a constant is per site, and is to be multiplied by both coverages. The adsorbate's atoms vibrate harmonically on a rigid slab, with imaginary modes and those under 50 cm⁻¹ raised to that, which understates the entropy of what is loosely bound. They leave out the layer's own vibrations and the entropy of its arrangements. The reactants apart have no energy here, so no rise to them is counted.", "°C": [200, 300, 400], "backward": {"rev-vdW-DF2_zero_point_change_to_the_top_eV": -0.01, "rev-vdW-DF2_prefactor_over_the_top_at_300_°C_per_s": "9.9e+12", "log10_rate_constant_per_s": {"rev-vdW-DF2": [4.0, 5.6, 6.7], "r²SCAN+rVV10": [3.4, 5.1, 6.3], "optB88-vdW": [4.1, 5.7, 6.8], "RPBE": [3.3, 5.1, 6.3], "range": [0.8, 0.6, 0.5], "range_without_RPBE": [0.7, 0.6, 0.5]}}}, "in_rev-vdW-DF2": {"apart": {"AlH(CH3)*": "Al to 7 Ti; C to 2 Ti; H to 2 Ti", "CH3*": "C to 3 Ti"}, "along_the_path": {"top": {"eV_against_the_top_on_the_structures_mesh": 0.0, "parting_Al1–C6_Å": 2.2, "bonded": "Al to 6 Ti; C to 1 Ti; C to 2 Ti; H to 2 Ti"}, "after": {"eV_against_the_top_on_the_structures_mesh": -0.5, "parting_Al1–C6_Å": 3.65, "bonded": "Al to 6 Ti; C to 2 Ti (×2); H to 2 Ti"}}, "at_the_top": {"bonds_to_the_slab_Å": {"Al1–Ti(l)": [2.68, 2.69, 2.76, 2.79, 2.93, 3.0], "C2–Ti(l)": [2.2], "C6–Ti(l)": [2.43, 2.53], "H10–Ti(l)": [1.97, 2.08]}, "own_bonds_Å": {"Al1–C2": 2.25, "Al1–C6": 2.2, "Al1–H10": 1.89}, "bader_charge_e": "not given, as its basins were doubtful", "work_function_eV": {"the_layer_alone": 3.64, "with_it": 3.48}, "wavenumbers_cm-1": "81i 117 144 163 178 197 222 257 282 356 371 483 512 559 605 630 884 1089 1128 1193 1308 1366 1392 1461 2711 2720 2770 2850 2923 3008", "structure_Å": "Al1 0.00 0.00 2.84; C2 -1.65 -0.98 4.01; H3 -1.41 -0.42 4.92; H4 -1.57 -2.06 4.28; H5 -2.73 -0.74 3.81; C6 1.43 -1.30 3.89; H7 1.03 -1.01 4.89; H8 2.46 -0.87 3.94; H9 1.51 -2.42 4.01; H10 -0.68 1.68 3.38; Ti(l) 0.64 -2.41 1.87; Ti(l) -2.00 -1.69 1.96; Ti(l) 0.30 2.63 1.95; Ti(l) -2.13 1.89 1.90; Ti(l) -0.89 0.12 0.30; Ti(l) 1.73 0.32 0.50; Ti(l) 3.01 -1.62 1.95"}}, "notes": ["AlH(CH3)2* has no energy on this layer, as no state was found in which both stay whole.", "The clean face's top is no saddle.", "Where a top lies below the reactants or the products, the barrier is only the rise to the higher of those."], "doubts": ["Some of these results are doubtful; see the notes after them."], "notes_on_the_results": {"doubts": ["AlH(CH3)* had the program's warning on its electronic state: changed order, unconfirmed state.", "CH3* had the program's warning on its electronic state: changed order, unconfirmed state.", "The top moves distant atoms of the slab or the layer by up to 0.67 Å, so its energy may include a change of the face itself.", "The top had the program's warning on its electronic state: changed order, unconfirmed state.", "The layer alone had the program's warning on its electronic state: changed order.", "Another path has a saddle in rev-vdW-DF2, at +0.33 eV from this top."]}, "run_times": ["a search for a fragment's layers with the learned potential PET-MAD (114 atoms): 2,484 s on 16 vCPUs (AMD EPYC).", "anneals by molecular dynamics, and relaxations with a learned potential, and not DFT (109 atoms): 107 s on one shared H100.", "relaxations with a learned potential, and not DFT (109 atoms): 1 s on one shared H100.", "rev-vdW-DF2 relaxation of a slab in our DFT code, 3 runs (109 atoms): 332 to 466 s each on 16 vCPUs (AMD EPYC, Intel Xeon).", "rev-vdW-DF2 single point on a slab in our DFT code, with a search for lower electronic states, 4 runs (109 to 119 atoms): 36 to 1,315 s each on 16 vCPUs (AMD EPYC, Intel Xeon).", "a search for a fragment's poses with the learned potential PET-MAD (119 atoms): 2,852 s on 16 vCPUs (Intel Xeon).", "a search for a step's saddles with the learned potential PET-MAD (119 atoms): 1,419 s on 16 vCPUs (AMD EPYC).", "rev-vdW-DF2 search for a saddle and its ends in our DFT code, with the learned potential PET-MAD choosing the steps (119 atoms): 962 s on 16 vCPUs (AMD EPYC).", "r²SCAN+rVV10 single point on a slab in our DFT code, with a search for lower electronic states, 2 runs (109 to 119 atoms): 301 to 441 s each on 16 vCPUs (Intel Xeon).", "optB88-vdW single point on a slab in our DFT code, with a search for lower electronic states, 2 runs (109 to 119 atoms): 60 to 83 s each on 16 vCPUs (AMD EPYC).", "RPBE single point on a slab in our DFT code, with a search for lower electronic states, 2 runs (109 to 119 atoms): 184 to 258 s each on 16 vCPUs (Intel Xeon).", "r²SCAN+rVV10 single point on a slab in our DFT code, with a search for lower electronic states, 2 runs (109 to 119 atoms): 2,015 to 3,080 s each on 32 vCPUs (AMD EPYC).", "rev-vdW-DF2 force constants of an adsorbate by finite differences in our DFT code, 2 runs (119 atoms): 517 to 550 s each on 16 vCPUs (AMD EPYC)."]}